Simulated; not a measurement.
{"formula": "BaPt2SnSb", "space_group": "P4/nmm", "property": "Mössbauer parameters", "of": {"nucleus": "119Sn"}, "method": {"name": "r²SCAN", "program": "dft", "known_error": "In our tests its isomer shifts missed 27 measured ones by 0.12 mm/s on average, and its splittings were typically a quarter off, and too large for tin(II)."}, "notes": ["The parameters are for atoms at rest. Velocities are for the γ ray of 23.87 keV. The splitting has the sign of eQVzz, for the excited level's tabulated quadrupole moment Q of −132 mb (Stone, IAEA, INDC(NDS)-0833, 2021).", "The isomer shift is against CaSnO₃ or SnO₂, from the density at the nucleus by a straight line that is fitted to the measured shifts of 27 sites. How well it ranks similar crystals hasn't been tested.", "Spin–orbit coupling is left out, which can move the gradients at and beside Pt, Sn and Sb. In our tests it moved some heavy elements' by next to nothing, and Bi's in Bi₂Se₃ by over half."], "caution": "The crystal's structure or ground state is in some doubt; see the notes after the results.", "values": {"sites": {"Sn": {"isomer_shift_mm_per_s": 1.79, "quadrupole_splitting_mm_per_s": 0.85, "Vzz_1e21_V_per_m2": -10.2, "asymmetry": 0, "Vzz_axis": "along c"}}}, "structure": {"origin_choice": 2, "cell": {"a": 4.741, "c": 10.747}, "sites": [["Ba", "2c", 0.25, 0.25, 0.2453], ["Pt", "2a", 0.75, 0.25, 0], ["Pt", "2c", 0.25, 0.25, 0.6246], ["Sn", "2b", 0.75, 0.25, 0.5], ["Sb", "2c", 0.25, 0.25, 0.8766]], "relaxed_in": "r²SCAN", "starting_structure": "a calculated one from the Open Quantum Materials Database"}, "ground_state": {"method": "r²SCAN", "program": "dft", "energy_above_hull_meV_per_atom": 13, "magnetic_order": "none"}, "notes_on_the_results": {"notes": ["By Löwdin's projections, Sn's valence shell holds 1.39 s and 2.67 p electrons, of which the p orbital along the axis of Vzz holds 0.99 electrons, and the two across it 0.84 each on average. These counts move charge from anions to cations, so they compare only between sites with like neighbours, and to about 0.03 electron. In our tests an imbalance of under 0.2 electron followed the gradient poorly. In a few test crystals an s electron was worth about +3.6 mm/s of shift, and a p electron −0.4.", "The remaining notes are on the crystal's structure and ground state.", "Another structure of this formula, one from OQMD in space group P2_1/m, lies 10 meV per atom below the crystal."]}, "run_times": {"this_property": ["r²SCAN single point with electric field gradients, 2 runs (10 atoms): 13 s (768 k-points) and 43 s (1,620 k-points) on 16 vCPUs (Intel Xeon).", "r²SCAN single point (10 atoms, 384 k-points): 54 s on 4 vCPUs (Intel Xeon).", "Together these used 19 vCPU-minutes."]}}